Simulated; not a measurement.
{"formula": "Li4V(BO3)2", "space_group": "Pnnm", "property": "effective masses", "method": {"name": "r²SCAN+U without spin–orbit coupling or phonons, as the bare bands' conductivity masses, averaged over each edge's carriers at 300 K", "program": "The DFT code and BoltzTraP2 26.3.1"}, "notes": ["A carrier's mass is the harmonic mean over directions.", "The distance to the next band is the least at one k-point, among the states within 0.1 eV of the edge.", "The moments are held in their order, which a real crystal may have lost at 300 K. Another order, even of nearly the same energy, can halve or double a heavy mass.", "Values are capped at 50 mₑ. A heavier mass is only rough, and the interpolation's noise can make it far too light.", "These masses can depend strongly on the U, and with the same U two codes differed by a quarter in one of our tests. Real carriers in such a crystal may hop as small polarons, which are left out.", "The remaining notes are on the crystal's structure and ground state.", "In our tests on oxides, the gap in r²SCAN with a U missed measured ones by 0.5 eV on average, and was about as often too wide as too narrow.", "r²SCAN+U can choose the wrong magnetic order, or give one to a crystal that really has none."], "caution": "Some of these results are doubtful; see the notes after them.", "structure": {"cell": {"a": 7.779, "b": 9.177, "c": 3.292}, "sites": [["Li", "4g", 0.1744, 0.4483, 0], ["Li", "4g", 0.4864, 0.7998, 0], ["V", "2a", 0, 0, 0], ["B", "4g", 0.2262, 0.7038, 0], ["O", "4g", 0.0704, 0.6373, 0], ["O", "4g", 0.24, 0.8541, 0], ["O", "4g", 0.375, 0.6175, 0]], "relaxed_in": "r²SCAN+U (U = 1 eV on V)", "starting_structure": "a calculated one from the Alexandria database"}, "values": {"electron_mass_mₑ": 0.63, "electron_masses_by_direction_mₑ": {"along c": 0.43, "along b": 0.81, "along a": 0.83}, "electron_density_of_states_mass_mₑ": 0.65, "effective_density_of_conduction_states_at_300_K_per_cm3": 1.3e+19, "distance_to_the_next_conduction_band_of_its_spin_eV": 0.32, "hole_mass_mₑ": "over 50", "hole_masses_by_direction_mₑ": {"along a": 39, "along b": "over 50", "along c": "over 50"}, "hole_density_of_states_mass_mₑ": 31, "effective_density_of_valence_states_at_300_K_per_cm3": 4.3e+21, "distance_to_the_next_valence_band_of_its_spin_eV": 0.0}, "ground_state": {"method": "r²SCAN+U", "program": "dft", "energy_above_hull_meV_per_atom": 26, "magnetic_order": "antiferromagnetic"}, "notes_on_the_results": {"notes": ["Holes: 38.6 mₑ along a, 86 along b and 130 along c, with a harmonic mean of 66. Their density-of-states mass, with all bands and valleys, is 30.8 mₑ. Two bands of one spin meet at the edge, to within 5 meV.", "The magnetic cell is twice as large as the crystal's primitive cell. That folds the bands, so the next band can be the same one, brought from another wavevector.", "The remaining notes are on the crystal's structure and ground state.", "The lowest calculated mixture of competing phases rests on the fitted energy of V, with which that metal's compounds are usually off by 0.1 eV for each of its atoms, and seldom by over 0.3. Alloys and other metal-rich compounds of V are left out in r²SCAN+U, and one of them might lower the mixture."], "on_the_method": {"known_error": "We have no test on magnets or on bands as narrow as its holes', whose masses depend strongly on the functional and the U, and whose real carriers often hop as small polarons."}}, "run_times": {"this_property": ["r²SCAN+U single point with band energies, 7 runs (52 atoms, 80 k-points, spin-polarised): from 52 s (bands at 1 k-point) to 13 min (bands at 320 k-points) on 16 vCPUs (Intel Xeon), summing to 31 min.", "BoltzTraP2, band interpolation and Boltzmann transport (52 atoms, 16 bands, 264 irreducible k-points): 11 s on 4 vCPUs (Intel Xeon).", "Together these used 8.3 vCPU-hours."]}}